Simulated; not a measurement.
{"formula": "BaRh2", "space_group": "Fd-3m", "property": "optical response and colour of a metal", "method": {"name": "r²SCAN", "program": "dft", "known_error": "In our tests on 21 metals, its reflectance near 633 nm missed the measured one by 4 percentage points in the median, but by 19 to 28 in copper, TiN and AuAl₂, and in an earlier test by 38 in VN."}, "notes": ["The spectrum is that of independent particles, without local fields or spin–orbit coupling. The free electrons' damping isn't calculated, but taken as 0.1 eV. The transitions between bands are smeared by 0.1 eV, and their lifetimes, which would smooth peaks and dips, are left out.", "A reflectance is a flat surface's at normal incidence, and the colour is that of its mirror reflection in daylight. They and ε are means over polarisations. The film is free-standing and has that mean ε, and the sunlight is AM1.5G. The sphere is far smaller than the wavelength, and a value for a range is a mean over photon energy. The dip is the lowest clear local minimum from 390 to 750 nm, and its place is only rough.", "These are the figures of the magnetic order that is given, and can change much with that order. The plasma energy and colour can be far off if the moments are false.", "The lowest plasmon is taken as the first energy at which ε₁ rises through zero with an ε₂ under 2, or under 5 if that zero is sharp. The strongest peak of energy loss can lie far higher. Over 8 eV ε₁ often grazes zero, so the plasmon can be many eV wide, and another zero could have counted. Its energy hasn't been tested against measurement.", "The remaining notes are on the crystal's structure and ground state.", "A real form can lie above another if it is made at high pressure or temperature. DFT can also misrank two forms, as r²SCAN puts rutile above anatase, and hcp Co above bcc."], "caution": "The crystal's structure or ground state is in some doubt; see the notes after the results.", "structure": {"origin_choice": 2, "cell": {"a": 7.859}, "sites": [["Ba", "8a", 0.125, 0.125, 0.125], ["Rh", "16d", 0.5, 0.5, 0.5]], "relaxed_in": "r²SCAN", "starting_structure": "a calculated one from the Materials Project"}, "values": {"unscreened_plasma_energy_of_free_electrons_eV": 3.97, "lowest_plasmon_eV": 8.86, "interband_onset_eV": null, "reflectance_percent": {"450 nm": 40, "550 nm": 56, "633 nm": 59, "650 nm": 57}, "permittivity_at_633_nm": {"ε1": -3.6, "ε2": 23}, "dip_in_reflectance": {"wavelength_nm": 430, "reflectance_percent": 39}, "interband_ε2": {"0.5 eV": 77, "0.75 eV": 64, "1 eV": 40, "1.25 eV": 20, "1.5 eV": 20, "2 eV": 22, "3 eV": 11, "5 eV": 8.1}, "plasmonic_quality_−ε1/ε2_at_633_nm": 0.16, "colour_CIELAB": {"L*": 80, "a*": -2, "b*": 14, "C*": 15}, "sunlight_absorbed_by_an_opaque_piece_percent": 40, "daylight_through_a_10_nm_film_percent": 27, "absorption_of_a_small_sphere_in_water_um2_per_um3": {"400 to 700 nm": 19, "700 to 1350 nm": 5.9}, "mean_interband_ε2_from_800_to_2500_nm": 42}, "ground_state": {"method": "r²SCAN", "program": "dft", "energy_above_hull_meV_per_atom": 42, "magnetic_order": "ferromagnetic"}, "notes_on_the_results": {"notes": ["The mean ε₁ first rises through zero at 1.79 eV, but with an ε₂ of 21 that is too damped to count as a plasmon. The lowest zero that is sharp, or has little loss, is the plasmon at 8.86 eV.", "Up to 8 eV, the mean ε₂ of the transitions between bands has a local peak of 14 at 3.6 eV. It is already over 1 at 0.3 eV, the lowest energy that is looked at, so no onset is given. A clear window, in which it stays under 1 just above the plasmon, is looked for only where the plasmon lies under 5 eV.", "Between 0.5 and 5 eV, a small sphere of it in water absorbs with its most prominent peak at 2.68 eV, where its cross-section for each volume is 29 μm² per μm³ and ε is −1.2 + 9.4i. By 5 eV that cross-section has risen further, to 66. The sphere's plasmon needs ε₁ near −3.5 and a small ε₂.", "The remaining notes are on the crystal's structure and ground state.", "The crystal lies 42 meV per atom above another structure of this formula, one from our own calculations in space group P4_332.", "DFT often gives a metal weak moments that the real one lacks, so this one's may not be real."]}, "run_times": {"this_property": ["r²SCAN single point with independent-particle optics (6 atoms, 9×9×9 k-mesh, 66 empty bands, spin-polarised): 2.9 min on 4 vCPUs (AMD EPYC)."]}}